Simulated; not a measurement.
{"material": "amorphous SiO₂/largely crystalline HfO₂ with an oxide layer of 75% Pb and 25% Ce", "family": "dipole layers between amorphous silica and largely crystalline hafnia", "design": {"dopant": "Pb", "codopant": "Ce", "share": 25}, "added_cations_1e14_per_cm2": {"Ce": 1.81, "Pb": 5.44}, "method": "Learned potentials made this structure. NEP89 quenched the two films, and PET-MAD relaxed them, and then, with every mass set to 25 u, melted the middle of the stack at 5000 K, held it at 3200 K for 4.5 ps, cooled it to 1400 K in 9 ps and then to 100 K, and relaxed it. r²SCAN at 500 eV (PAW, Γ point, dipole correction) then relaxed it for up to 12 steps, towards 0.12 eV/Å. Atoms tagged 0 stayed where the potentials put them, and those tagged 2 moved as one body. The undoped stacks' and crystalline oxides' values were calculated beforehand in the DFT code, with the same PAW files. A threshold shift is the vacuum step of a blank, which is the same stack with a layer of HfO₂, less this stack's.", "check_against_measurements": "This method missed its check: for six elements, differences between mean shifts were 0.32 V off, where 0.25 was allowed and predicting no change gives 0.44. That supports a large change's direction, and not its size. The other quantities are unchecked. No measured shift was compared for Ce. No measured shift was compared for Pb.", "limits": "There is no silicon channel, gate metal or fixed charge, and the layer was put at the interface by hand. The potentials have no explicit long-range electrostatics. PET-MAD's energies favour large dipoles more than r²SCAN's do, so it probably exaggerates differences between layers. The slab's free faces can set its gap. The melt's height is fixed by an assumed volume for each oxide, which the added thickness mostly repeats.", "note": "This is one small glass. Its step scatters from glass to glass by 0.6 to 1.2 V, depending on the layer, so only the mean of many is a prediction. A state's shares are as the DFT code divides it among the atoms, and another division would give other shares.", "zero_of_the_shifts": "The blank only adds HfO₂ to HfO₂, which should shift nothing, yet its vacuum step lies 0.26 ± 0.05 V from that of the stack with no layer, for an unknown cause. So the zero of these shifts is unsure by about that much, and those from the blank were mostly more negative than the measured ones.", "threshold_shift_of_all_cells_V": {"mean": -0.707, "standard_error": 0.065, "cells": 122, "mean_from_the_stack_with_no_layer": -0.448}, "r2SCAN": {"vacuum_step_hafnia_less_silica_eV": -0.472, "slab_gap_eV": 1.059, "highest_filled_state_shares": {"O": 0.89, "Si": 0.0, "Hf": 0.05, "Pb": 0.05, "Ce": 0.01}, "lowest_empty_state_shares": {"O": 0.04, "Si": 0.0, "Hf": 0.0, "Pb": 0.0, "Ce": 0.96}, "threshold_shift_V": -0.618, "largest_force_left_eV_per_angstrom": 0.111, "dopants": {"Ce": {"effective_coordination_number": 6.08, "oxygen_bond_angstrom": 2.314, "share_of_its_oxygens_on_Si": 0.29, "share_of_its_oxygens_on_Hf": 0.64}, "Pb": {"effective_coordination_number": 4.03, "oxygen_bond_angstrom": 2.407, "share_of_its_oxygens_on_Si": 0.4, "share_of_its_oxygens_on_Hf": 0.56}}, "Si_O_Si_bridges": 44, "oxygens_on_one_Si": 8, "O_O_bonds": 0}, "structure_from_the_learned_potentials": {"cell_angstrom": [10.5, 10.5, 30.0], "elements": "O O O Si O O Si Si O O O O O O Si O O Si Si O O O Si O O Si Si Si Si O O O Si Si O O O O O O O O O Si O Si O O O O O O Si Si Si O Si O Si O Si O O Si O Si Si O O O O O O O Hf Hf O O O Hf O O O Hf O Hf Hf O O O O Hf O Hf O O Hf O Hf O Hf O O Hf O Hf O O O O O O Hf O O O O Hf Hf Hf O O O O O Hf O Hf O O O Hf Hf Hf O O Hf O Hf O O O O O Pb O O Pb O Pb O Pb Pb O O O O Ce O Ce Pb O", "tags": "010101000100110001111001111100000010100001110011001100111000000011110011212111122111122221111111211112222122122221112211222111121211211221221121111111111111111111", "positions_angstrom": [[1.491, 1.993, 9.024], [2.53, 3.569, 10.876], [9.067, 2.102, 5.518], [6.278, 9.315, 10.793], [9.126, 8.83, 7.675], [2.986, 6.044, 12.749], [10.117, 4.784, 8.399], [3.852, 3.66, 6.687], [1.049, 8.034, 7.742], [4.998, 8.467, 10.382], [8.272, 7.332, 5.675], [5.706, 0.946, 8.245], [6.89, 1.962, 10.15], [0.658, 10.044, 9.29], [5.2, 6.271, 7.301], [8.322, 10.027, 5.48], [3.523, 3.583, 8.247], [0.571, 1.017, 9.995], [2.154, 5.277, 14.028], [9.608, 4.111, 12.52], [3.253, 5.54, 15.199], [2.605, 4.09, 5.774], [10.39, 8.672, 8.678], [9.538, 1.244, 10.386], [0.839, 6.019, 11.488], [5.523, 1.659, 10.998], [4.902, 2.338, 13.703], [9.909, 5.271, 11.461], [1.323, 4.971, 6.149], [8.034, 4.657, 5.872], [4.728, 7.453, 6.296], [4.507, 6.543, 8.749], [7.152, 0.854, 8.996], [3.943, 8.838, 6.591], [2.654, 7.514, 10.394], [4.949, 4.838, 6.597], [9.892, 4.658, 9.96], [9.481, 3.463, 7.696], [6.614, 1.457, 5.799], [8.233, 0.871, 7.777], [0.058, 4.29, 5.41], [7.217, 9.868, 9.606], [1.804, 3.77, 13.421], [3.876, 7.872, 9.404], [1.112, 4.947, 7.777], [1.286, 8.006, 6.13], [5.735, 2.571, 12.309], [1.236, 1.455, 11.648], [4.82, 10.1, 6.165], [6.773, 6.34, 7.562], [8.853, 6.465, 11.777], [9.707, 8.062, 10.025], [9.26, 3.594, 6.078], [5.319, 1.043, 6.654], [2.92, 2.749, 9.5], [1.65, 8.247, 12.79], [2.205, 2.718, 12.238], [9.29, 6.03, 7.76], [9.034, 8.709, 6.051], [0.013, 8.662, 5.402], [8.076, 6.075, 6.679], [2.578, 8.879, 5.741], [1.52, 6.485, 5.652], [8.101, 0.973, 6.154], [7.29, 8.387, 11.605], [2.026, 7.034, 11.809], [8.901, 8.062, 11.465], [9.56, 9.114, 12.519], [3.565, 8.89, 8.17], [4.25, 2.17, 6.258], [5.655, 0.118, 11.555], [4.132, 1.825, 10.155], [6.976, 5.386, 23.892], [10.394, 0.284, 17.896], [4.264, 5.623, 23.992], [2.197, 8.717, 20.242], [0.694, 5.876, 14.401], [0.417, 1.871, 21.878], [5.083, 5.829, 18.653], [4.381, 1.72, 24.031], [8.288, 0.271, 24.034], [6.471, 9.064, 17.774], [2.582, 5.949, 18.519], [8.994, 7.609, 20.515], [1.719, 7.93, 15.879], [7.046, 7.313, 23.206], [1.482, 3.579, 22.423], [5.342, 7.336, 24.425], [0.062, 3.503, 24.011], [2.848, 6.839, 21.112], [6.807, 3.625, 17.945], [5.537, 10.373, 16.258], [7.257, 6.152, 16.966], [6.414, 2.133, 19.323], [8.477, 1.304, 21.607], [3.601, 9.732, 16.312], [9.638, 9.093, 23.827], [1.876, 8.87, 18.269], [3.799, 5.411, 20.124], [7.496, 10.129, 15.787], [7.417, 7.78, 15.97], [8.104, 8.071, 24.599], [8.391, 6.196, 22.061], [9.254, 5.122, 23.586], [5.771, 1.969, 22.599], [8.542, 10.102, 17.618], [2.795, 2.129, 22.95], [4.974, 5.41, 22.177], [6.184, 0.307, 20.466], [2.41, 5.035, 23.429], [3.059, 0.012, 24.191], [8.563, 9.026, 22.117], [6.466, 3.891, 22.444], [3.262, 9.33, 21.936], [2.741, 0.674, 20.467], [2.398, 3.994, 20.636], [10.337, 6.782, 24.072], [4.254, 8.95, 23.661], [5.98, 8.915, 19.744], [9.913, 1.045, 20.036], [4.711, 3.67, 24.506], [5.572, 0.03, 24.152], [8.099, 3.31, 23.49], [5.464, 7.984, 15.407], [0.504, 7.382, 20.605], [7.058, 5.435, 18.811], [8.933, 6.077, 19.201], [9.465, 1.815, 23.368], [5.565, 1.262, 17.638], [0.286, 0.365, 23.979], [6.925, 3.869, 20.528], [2.592, 2.204, 19.379], [6.908, 0.13, 22.526], [1.637, 10.364, 16.935], [1.048, 10.334, 14.951], [2.957, 7.363, 23.887], [1.768, 0.233, 22.458], [8.517, 6.956, 14.517], [1.374, 6.84, 22.68], [5.879, 8.784, 22.258], [2.51, 1.549, 17.503], [0.165, 5.102, 21.997], [0.916, 8.809, 22.795], [4.463, 3.12, 19.445], [4.715, 3.561, 16.972], [0.581, 10.051, 20.656], [8.213, 1.327, 18.8], [0.44, 5.072, 19.276], [5.112, 3.692, 14.514], [5.164, 5.993, 13.935], [4.125, 8.459, 19.319], [3.014, 9.866, 13.857], [9.201, 4.767, 14.612], [5.21, 1.05, 14.618], [3.414, 1.934, 13.022], [8.505, 9.21, 19.416], [9.312, 8.495, 16.572], [0.05, 8.18, 14.658], [0.549, 2.519, 19.383], [3.393, 7.452, 17.184], [9.327, 0.997, 12.552], [6.845, 7.192, 20.196]]}, "structure_after_r2SCAN": {"cell_angstrom": [10.5, 10.5, 30.0], "elements": "O O O Si O O Si Si O O O O O O Si O O Si Si O O O Si O O Si Si Si Si O O O Si Si O O O O O O O O O Si O Si O O O O O O Si Si Si O Si O Si O Si O O Si O Si Si O O O O O O O Hf Hf O O O Hf O O O Hf O Hf Hf O O O O Hf O Hf O O Hf O Hf O Hf O O Hf O Hf O O O O O O Hf O O O O Hf Hf Hf O O O O O Hf O Hf O O O Hf Hf Hf O O Hf O Hf O O O O O Pb O O Pb O Pb O Pb Pb O O O O Ce O Ce Pb O", "tags": "010101000100110001111001111100000010100001110011001100111000000011110011212111122111122221111111211112222122122221112211222111121211211221221121111111111111111111", "positions_angstrom": [[1.491, 1.993, 9.024], [2.543, 3.562, 10.858], [9.067, 2.102, 5.518], [6.232, 9.308, 10.771], [9.126, 8.83, 7.675], [2.921, 6.04, 12.691], [10.117, 4.784, 8.399], [3.852, 3.66, 6.687], [1.049, 8.034, 7.742], [4.901, 8.508, 10.404], [8.272, 7.332, 5.675], [5.706, 0.946, 8.245], [6.891, 1.973, 10.127], [0.655, 10.038, 9.289], [5.2, 6.271, 7.301], [8.322, 10.027, 5.48], [3.523, 3.583, 8.247], [0.563, 1.017, 9.989], [2.115, 5.26, 13.969], [9.53, 4.042, 12.499], [3.23, 5.516, 15.116], [2.605, 4.09, 5.774], [10.39, 8.672, 8.678], [9.529, 1.228, 10.377], [0.789, 5.918, 11.433], [5.515, 1.663, 10.958], [4.882, 2.344, 13.619], [9.847, 5.194, 11.438], [1.323, 4.971, 6.149], [8.034, 4.657, 5.872], [4.728, 7.453, 6.296], [4.507, 6.543, 8.749], [7.152, 0.854, 8.996], [3.943, 8.838, 6.591], [2.589, 7.431, 10.303], [4.949, 4.838, 6.597], [9.843, 4.586, 9.94], [9.481, 3.463, 7.696], [6.614, 1.457, 5.799], [8.233, 0.871, 7.777], [0.058, 4.29, 5.41], [7.179, 9.856, 9.584], [1.775, 3.749, 13.377], [3.841, 7.858, 9.394], [1.112, 4.947, 7.777], [1.286, 8.006, 6.13], [5.692, 2.624, 12.227], [1.235, 1.44, 11.604], [4.82, 10.1, 6.165], [6.773, 6.34, 7.562], [8.812, 6.411, 11.706], [9.702, 8.029, 9.999], [9.26, 3.594, 6.078], [5.319, 1.043, 6.654], [2.919, 2.734, 9.487], [1.526, 8.22, 12.613], [2.193, 2.7, 12.204], [9.29, 6.03, 7.76], [9.034, 8.709, 6.051], [0.013, 8.662, 5.402], [8.076, 6.075, 6.679], [2.578, 8.879, 5.741], [1.52, 6.485, 5.652], [8.101, 0.973, 6.154], [7.216, 8.293, 11.512], [1.947, 6.969, 11.714], [8.836, 8.006, 11.401], [9.451, 9.07, 12.466], [3.565, 8.89, 8.17], [4.25, 2.17, 6.258], [5.672, 0.133, 11.54], [4.119, 1.79, 10.118], [6.966, 5.262, 23.608], [10.392, 0.171, 17.661], [4.254, 5.499, 23.708], [2.18, 8.578, 19.962], [0.65, 5.838, 14.34], [0.407, 1.748, 21.597], [5.066, 5.668, 18.407], [4.37, 1.596, 23.748], [8.278, 0.148, 23.75], [6.448, 8.963, 17.534], [2.578, 5.881, 18.269], [8.986, 7.486, 20.238], [1.772, 7.971, 15.565], [7.035, 7.19, 22.922], [1.472, 3.455, 22.139], [5.332, 7.212, 24.141], [0.052, 3.38, 23.728], [2.839, 6.715, 20.849], [6.797, 3.507, 17.68], [5.519, 10.343, 16.079], [7.178, 6.063, 16.712], [6.429, 2.027, 19.104], [8.465, 1.184, 21.325], [3.608, 9.68, 16.068], [9.628, 8.97, 23.544], [1.87, 8.754, 17.992], [3.811, 5.28, 19.909], [7.465, 10.018, 15.56], [7.355, 7.712, 15.753], [8.094, 7.948, 24.315], [8.381, 6.072, 21.777], [9.244, 4.999, 23.302], [5.761, 1.846, 22.315], [8.523, 10.024, 17.392], [2.784, 2.006, 22.666], [4.964, 5.286, 21.894], [6.189, 0.186, 20.19], [2.4, 4.912, 23.145], [3.049, -0.112, 23.908], [8.553, 8.903, 21.833], [6.456, 3.768, 22.16], [3.248, 9.204, 21.644], [2.756, 0.572, 20.166], [2.373, 3.895, 20.352], [10.327, 6.659, 23.788], [4.243, 8.826, 23.378], [5.954, 8.789, 19.514], [9.928, 0.926, 19.769], [4.701, 3.547, 24.223], [5.562, -0.093, 23.868], [8.089, 3.186, 23.206], [5.41, 7.842, 15.145], [0.492, 7.245, 20.316], [7.058, 5.313, 18.557], [8.93, 5.975, 18.891], [9.455, 1.691, 23.085], [5.508, 1.18, 17.47], [0.276, 0.242, 23.695], [6.959, 3.766, 20.258], [2.612, 2.097, 19.104], [6.898, 0.006, 22.242], [1.625, 10.28, 16.69], [0.979, 10.335, 14.725], [2.947, 7.24, 23.604], [1.757, 0.11, 22.174], [8.463, 6.858, 14.334], [1.364, 6.717, 22.396], [5.869, 8.66, 21.975], [2.497, 1.464, 17.223], [0.15, 4.968, 21.696], [0.906, 8.686, 22.511], [4.48, 3.029, 19.289], [4.661, 3.533, 16.813], [0.6, 9.928, 20.378], [8.216, 1.242, 18.524], [0.456, 4.966, 19.035], [5.082, 3.697, 14.43], [5.173, 5.964, 13.726], [4.121, 8.32, 19.033], [2.972, 9.773, 13.699], [9.141, 4.717, 14.607], [5.252, 1.048, 14.478], [3.397, 1.915, 12.972], [8.513, 9.108, 19.16], [9.292, 8.398, 16.338], [-0.01, 8.127, 14.471], [0.572, 2.396, 19.122], [3.393, 7.342, 16.944], [9.358, 0.991, 12.561], [6.841, 7.07, 19.92]]}, "run_times": ["melt and quench of 2 cells with the learned potential PET-MAD, 64 runs (162 atoms): 2,190 to 7,304 s each on 4 vCPUs (AMD EPYC, Intel Xeon).", "r²SCAN relaxation, 128 runs (162 atoms): 320 to 14,587 s each on 16 vCPUs (AMD EPYC, Intel Xeon).", "HSE06 single point, 3 runs (162 atoms): 591 to 923 s each on 16 vCPUs (AMD EPYC)."]}